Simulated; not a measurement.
{"material": "amorphous SiO₂/largely crystalline HfO₂ with an oxide layer of 50% Dy and 50% Y", "family": "dipole layers between amorphous silica and largely crystalline hafnia", "design": {"dopant": "Dy", "codopant": "Y", "share": 50}, "added_cations_1e14_per_cm2": {"Dy": 3.63, "Y": 3.63}, "method": "Learned potentials made this structure. NEP89 quenched the two films, and PET-MAD relaxed them, and then, with every mass set to 25 u, melted the middle of the stack at 5000 K, held it at 3200 K for 4.5 ps, cooled it to 1400 K in 9 ps and then to 100 K, and relaxed it. r²SCAN in our DFT code at 500 eV (PAW, Γ point, dipole correction) then relaxed it for up to 12 steps, towards 0.12 eV/Å. Atoms tagged 0 stayed where the potentials put them, and those tagged 2 moved as one body. The undoped stacks' and crystalline oxides' values were calculated beforehand in our DFT code, with the same PAW files. A threshold shift is the vacuum step of a blank, which is the same stack with a layer of HfO₂, less this stack's. The learned potential is poor for open 4f shells, so it melted Y in place of Dy, and only the DFT relaxation tells the two apart. There Dy is trivalent, with its 4f electrons held in the core, so their levels are left out of the gap.", "check_against_measurements": "This method missed its check: for six elements, differences between mean shifts were 0.32 V off, where 0.25 was allowed and predicting no change gives 0.44. That supports a large change's direction, and not its size. The other quantities are unchecked. Measured with Dy alone, in other stacks: about −0.25 V from a 1 nm cap, of which an unknown share reached the interface (Van Elshocht et al., Journal of Vacuum Science and Technology B 27, 209, 2009). Measured with Y alone, in other stacks: −0.14 V for 0.1 nm of its oxide, and −0.22 V for 0.7 nm (Zheng et al., IEEE Transactions on Electron Devices, 2022).", "limits": "There is no silicon channel, gate metal or fixed charge, and the layer was put at the interface by hand. The potentials have no explicit long-range electrostatics. PET-MAD's energies favour large dipoles more than r²SCAN's do, so it probably exaggerates differences between layers. The slab's free faces can set its gap. The melt's height is fixed by an assumed volume for each oxide, which the added thickness mostly repeats.", "note": "This is one small glass. Its step scatters from glass to glass by 0.6 to 1.2 V, depending on the layer, so only the mean of many is a prediction. A state's shares are as our DFT code divides it among the atoms, and another division would give other shares.", "caution": "Some of these results are doubtful; see the notes after them.", "zero_of_the_shifts": "The blank only adds HfO₂ to HfO₂, which should shift nothing, yet its vacuum step lies 0.26 ± 0.05 V from that of the stack with no layer, for an unknown cause. So the zero of these shifts is unsure by about that much, and those from the blank were mostly more negative than the measured ones.", "threshold_shift_of_all_cells_V": {"mean": -0.301, "standard_error": 0.07, "cells": 128, "mean_from_the_stack_with_no_layer": -0.036}, "r2SCAN": {"vacuum_step_hafnia_less_silica_eV": -2.051, "slab_gap_eV": 3.561, "highest_filled_state_shares": {"O": 0.95, "Si": 0.01, "Hf": 0.02, "Y": 0.03, "Dy": 0.0}, "lowest_empty_state_shares": {"O": 0.41, "Si": 0.0, "Hf": 0.58, "Y": 0.01, "Dy": 0.0}, "threshold_shift_V": 0.668, "largest_force_left_eV_per_angstrom": 0.233, "dopants": {"Dy": {"effective_coordination_number": 4.87, "oxygen_bond_angstrom": 2.259, "share_of_its_oxygens_on_Si": 0.61, "share_of_its_oxygens_on_Hf": 0.33}, "Y": {"effective_coordination_number": 5.36, "oxygen_bond_angstrom": 2.273, "share_of_its_oxygens_on_Si": 0.5, "share_of_its_oxygens_on_Hf": 0.39}}, "Si_O_Si_bridges": 42, "oxygens_on_one_Si": 12, "O_O_bonds": 0}, "structure_from_the_learned_potentials": {"cell_angstrom": [10.5, 10.5, 29.0], "elements": "O O O O O O O O Si O Si O O O Si O Si O O Si O Si O O Si Si Si O O O Si O O O Si O Si O O O Si O O O O O O O O Si Si Si Si O Si O O O O Si O O Si O Si O Si O O O Si Si Hf O O Hf Hf O O O O Hf O O O O O Hf O Hf O O O O Hf O O Hf O Hf O Hf O O O O O O Hf O O O O Hf Hf Hf O Hf O O Hf O O O Hf O Hf O O O Hf Hf O O Hf O Hf O O O Hf O Hf O O Y O Dy O Y Dy O O O O Dy O O O O Dy Y O Y", "tags": "00101010110110110010100000011110010101010110100010100010111100111010101121212222121221211112112121121212221122221211212211212212212211211112121111111111111111111111", "positions_angstrom": [[5.346, 7.885, 5.41], [6.791, 5.822, 5.81], [6.059, 0.553, 10.019], [0.037, 2.566, 6.626], [7.157, 4.797, 9.676], [3.437, 4.273, 8.045], [9.361, 6.538, 11.817], [1.665, 0.792, 5.658], [3.165, 7.74, 13.306], [8.184, 0.976, 12.527], [1.586, 2.216, 6.42], [8.356, 4.14, 11.893], [1.564, 2.335, 12.844], [2.336, 8.826, 7.156], [7.192, 10.213, 9.258], [1.962, 3.249, 10.198], [7.77, 0.373, 6.258], [4.191, 5.452, 5.786], [6.012, 5.431, 11.859], [1.474, 7.513, 7.632], [6.115, 2.87, 11.281], [8.383, 5.905, 6.08], [7.542, 0.557, 7.854], [5.347, 9.317, 7.606], [9.937, 8.491, 5.87], [5.214, 8.133, 8.721], [2.143, 9.734, 5.795], [0.502, 4.524, 12.129], [6.323, 5.273, 14.441], [4.188, 7.947, 9.902], [9.145, 10.468, 11.618], [5.153, 6.782, 7.805], [8.458, 3.424, 7.945], [3.14, 4.407, 12.355], [2.932, 2.97, 8.86], [4.375, 1.009, 11.967], [5.375, 6.476, 6.208], [0.136, 0.428, 11.656], [8.534, 5.994, 7.705], [2.47, 7.635, 11.822], [9.028, 3.075, 6.447], [4.621, 6.957, 13.412], [9.792, 4.911, 9.801], [8.937, 9.77, 5.959], [9.39, 7.318, 14.356], [9.098, 7.178, 5.333], [3.725, 9.862, 5.354], [1.899, 6.135, 6.853], [8.55, 10.302, 10.129], [8.52, 4.809, 8.815], [6.092, 6.297, 13.212], [2.922, 4.879, 6.614], [5.168, 9.394, 5.978], [10.449, 7.977, 7.324], [8.764, 7.574, 12.885], [0.84, 8.941, 5.091], [6.696, 8.62, 9.35], [9.684, 0.338, 14.703], [2.341, 9.743, 10.221], [1.871, 3.606, 11.835], [6.382, 10.398, 5.544], [2.355, 1.893, 7.806], [2.621, 8.192, 10.281], [4.226, 2.285, 9.547], [8.276, 1.001, 14.149], [8.192, 1.866, 5.75], [5.156, 1.676, 10.719], [2.261, 3.598, 5.822], [1.73, 7.314, 9.223], [8.988, 4.465, 5.595], [9.654, 5.008, 11.414], [6.88, 4.261, 11.179], [3.914, 2.461, 23.484], [6.848, 9.313, 18.124], [2.625, 4.214, 23.854], [5.437, 7.6, 18.716], [1.249, 4.212, 22.384], [0.126, 9.463, 22.088], [7.906, 5.956, 21.894], [7.901, 9.458, 21.893], [4.736, 0.604, 16.438], [3.911, 9.461, 23.485], [4.233, 6.028, 18.26], [5.38, 5.962, 22.086], [5.065, 7.711, 23.905], [9.303, 4.448, 19.558], [2.652, 9.461, 21.902], [5.422, 4.251, 18.466], [0.001, 7.708, 16.541], [0.331, 4.127, 18.278], [6.84, 5.97, 18.169], [7.87, 7.71, 23.846], [1.552, 0.785, 20.175], [1.297, 6.0, 18.199], [1.248, 7.714, 22.386], [6.79, 4.216, 20.236], [2.62, 0.711, 23.856], [2.948, 9.378, 19.844], [1.463, 4.266, 20.236], [3.916, 5.961, 23.482], [6.826, 0.779, 19.949], [6.5, 4.212, 22.379], [7.12, 0.06, 14.794], [10.311, 7.714, 23.909], [5.067, 4.211, 23.907], [2.622, 7.714, 23.858], [9.205, 7.635, 19.532], [4.013, 4.239, 20.017], [9.159, 9.461, 23.477], [2.656, 5.965, 21.901], [0.129, 2.463, 22.088], [5.375, 9.463, 22.089], [9.723, 2.387, 18.17], [9.161, 2.462, 23.478], [5.385, 0.404, 18.307], [0.47, 0.787, 18.354], [5.062, 0.712, 23.909], [3.04, 2.42, 19.896], [7.869, 0.714, 23.842], [10.309, 0.712, 23.906], [0.386, 7.908, 18.446], [1.624, 9.481, 18.321], [7.872, 4.214, 23.855], [4.081, 0.554, 19.956], [6.492, 0.713, 22.377], [7.903, 2.47, 21.894], [8.194, 9.584, 19.648], [0.132, 5.964, 22.093], [10.314, 4.21, 23.908], [9.344, 0.712, 19.926], [1.246, 0.712, 22.384], [9.161, 5.96, 23.48], [7.114, 2.96, 17.972], [6.753, 7.699, 20.262], [6.495, 7.713, 22.376], [4.04, 7.628, 20.194], [2.792, 5.913, 19.785], [4.301, 9.187, 18.252], [1.507, 7.686, 20.236], [2.654, 2.459, 21.902], [8.008, 5.95, 19.825], [5.377, 2.463, 22.089], [8.201, 2.48, 19.62], [9.781, 4.553, 16.475], [2.341, 6.824, 14.358], [3.335, 2.328, 16.482], [5.084, 4.059, 16.491], [2.194, 0.28, 12.031], [9.051, 9.053, 12.418], [8.992, 9.116, 15.807], [0.38, 2.404, 14.84], [1.841, 2.684, 18.3], [3.341, 9.348, 13.604], [7.153, 7.489, 13.091], [8.401, 2.536, 14.719], [7.441, 4.044, 15.982], [9.569, 9.704, 17.937], [4.52, 2.361, 18.431], [4.122, 2.38, 14.472], [1.208, 1.205, 16.407], [0.576, 6.052, 15.324], [3.85, 4.594, 14.337], [1.905, 4.033, 15.437], [4.947, 0.45, 14.192]]}, "structure_after_r2SCAN": {"cell_angstrom": [10.5, 10.5, 29.0], "elements": "O O O O O O O O Si O Si O O O Si O Si O O Si O Si O O Si Si Si O O O Si O O O Si O Si O O O Si O O O O O O O O Si Si Si Si O Si O O O O Si O O Si O Si O Si O O O Si Si Hf O O Hf Hf O O O O Hf O O O O O Hf O Hf O O O O Hf O O Hf O Hf O Hf O O O O O O Hf O O O O Hf Hf Hf O Hf O O Hf O O O Hf O Hf O O O Hf Hf O O Hf O Hf O O O Hf O Hf O O Y O Dy O Y Dy O O O O Dy O O O O Dy Y O Y", "tags": "00101010110110110010100000011110010101010110100010100010111100111010101121212222121221211112112121121212221122221211212211212212212211211112121111111111111111111111", "positions_angstrom": [[5.346, 7.885, 5.41], [6.791, 5.822, 5.81], [6.13, 0.612, 10.013], [0.037, 2.566, 6.626], [7.126, 4.874, 9.628], [3.437, 4.273, 8.045], [9.716, 6.746, 11.774], [1.665, 0.792, 5.658], [3.212, 8.164, 13.194], [8.258, 1.265, 12.263], [1.586, 2.216, 6.42], [8.211, 4.578, 11.942], [1.708, 2.405, 12.744], [2.336, 8.826, 7.156], [7.202, 10.197, 9.246], [1.918, 3.221, 10.145], [7.77, 0.373, 6.258], [4.191, 5.452, 5.786], [5.755, 5.509, 11.766], [1.474, 7.513, 7.632], [6.166, 2.966, 11.248], [8.383, 5.905, 6.08], [7.542, 0.557, 7.854], [5.347, 9.317, 7.606], [9.937, 8.491, 5.87], [5.214, 8.133, 8.721], [2.143, 9.734, 5.795], [0.327, 4.367, 12.155], [6.315, 5.869, 14.243], [4.164, 7.983, 9.892], [9.197, 10.612, 11.538], [5.153, 6.782, 7.805], [8.458, 3.424, 7.945], [2.936, 4.736, 12.116], [2.932, 2.97, 8.86], [4.38, 1.146, 11.853], [5.375, 6.476, 6.208], [0.182, 0.56, 11.432], [8.534, 5.994, 7.705], [2.374, 8.211, 11.772], [9.028, 3.075, 6.447], [4.704, 7.509, 12.998], [9.764, 4.946, 9.827], [8.937, 9.77, 5.959], [9.157, 7.388, 14.27], [9.098, 7.178, 5.333], [3.725, 9.862, 5.354], [1.899, 6.135, 6.853], [8.558, 10.171, 10.132], [8.52, 4.809, 8.815], [6.076, 6.662, 12.865], [2.922, 4.879, 6.614], [5.168, 9.394, 5.978], [10.449, 7.977, 7.324], [8.839, 7.728, 12.72], [0.84, 8.941, 5.091], [6.678, 8.618, 9.361], [9.655, 0.877, 14.448], [2.443, 9.969, 9.909], [1.828, 3.686, 11.733], [6.382, 10.398, 5.544], [2.355, 1.893, 7.806], [2.617, 8.418, 10.141], [4.283, 2.364, 9.491], [8.231, 1.473, 13.878], [8.192, 1.866, 5.75], [5.227, 1.768, 10.64], [2.261, 3.598, 5.822], [1.704, 7.406, 9.237], [8.988, 4.465, 5.595], [9.637, 5.164, 11.42], [6.782, 4.431, 11.136], [3.757, 3.028, 23.108], [6.674, 9.865, 17.821], [2.468, 4.781, 23.478], [5.281, 8.167, 18.358], [1.091, 4.78, 22.008], [-0.031, 10.031, 21.712], [7.749, 6.524, 21.518], [7.743, 10.025, 21.517], [4.645, 1.14, 16.182], [3.754, 10.028, 23.109], [4.067, 6.613, 17.883], [5.222, 6.529, 21.71], [4.908, 8.278, 23.529], [9.142, 4.972, 19.253], [2.495, 10.029, 21.526], [5.268, 4.825, 18.086], [0.189, 8.387, 16.059], [0.182, 4.638, 17.998], [6.696, 6.521, 17.802], [7.713, 8.277, 23.47], [1.396, 1.348, 19.805], [1.139, 6.524, 17.754], [1.09, 8.281, 22.01], [6.621, 4.779, 19.873], [2.462, 1.279, 23.48], [2.794, 9.936, 19.482], [1.302, 4.851, 19.872], [3.759, 6.528, 23.106], [6.681, 1.352, 19.624], [6.342, 4.78, 22.003], [7.099, 0.499, 14.511], [10.154, 8.281, 23.533], [4.91, 4.779, 23.531], [2.465, 8.281, 23.481], [9.066, 8.139, 19.1], [3.846, 4.82, 19.638], [9.002, 10.028, 23.101], [2.499, 6.532, 21.525], [-0.028, 3.031, 21.712], [5.218, 10.031, 21.713], [9.582, 2.922, 17.831], [9.004, 3.03, 23.102], [5.25, 0.96, 18.039], [0.334, 1.313, 17.958], [4.905, 1.28, 23.533], [2.901, 2.977, 19.534], [7.712, 1.281, 23.466], [10.152, 1.28, 23.53], [0.263, 8.473, 18.019], [1.488, 10.041, 17.965], [7.715, 4.782, 23.479], [3.924, 1.112, 19.647], [6.335, 1.28, 22.001], [7.746, 3.038, 21.518], [8.065, 10.086, 19.265], [-0.026, 6.532, 21.717], [10.156, 4.778, 23.532], [9.183, 1.218, 19.528], [1.089, 1.28, 22.008], [9.004, 6.528, 23.104], [6.988, 3.536, 17.613], [6.613, 8.238, 19.898], [6.338, 8.28, 22.0], [3.894, 8.178, 19.847], [2.645, 6.483, 19.398], [4.142, 9.751, 17.926], [1.346, 8.238, 19.832], [2.497, 3.026, 21.526], [7.855, 6.492, 19.456], [5.219, 3.031, 21.712], [8.048, 3.021, 19.262], [9.673, 5.089, 16.205], [2.507, 7.127, 14.203], [3.234, 2.857, 16.143], [4.897, 4.621, 16.159], [2.236, 0.364, 11.82], [9.172, 9.309, 12.61], [9.025, 9.529, 15.306], [0.34, 2.856, 14.459], [1.704, 3.235, 17.953], [3.328, 9.731, 13.604], [7.257, 7.628, 12.395], [8.292, 3.018, 14.394], [7.466, 4.606, 15.672], [9.432, 10.177, 17.526], [4.401, 2.916, 18.117], [4.184, 2.877, 14.187], [1.136, 1.71, 16.092], [0.643, 6.472, 15.184], [3.863, 5.035, 14.012], [1.846, 4.456, 15.111], [4.914, 0.884, 14.028]]}, "notes_on_the_results": {"known_limit": "Where our DFT code holds a lanthanide's 4f shell in the core, it uses pslibrary's PAW files with an added f projector. That projector was set by agreement with VASP, so a repeat in VASP isn't wholly independent. "}, "run_times": ["melt and quench of 2 cells with the learned potential PET-MAD, 64 runs (164 atoms): 2,441 to 5,552 s each on 4 vCPUs (AMD EPYC, Intel Xeon).", "r²SCAN relaxation in our DFT code, 128 runs (164 atoms): 108 to 2,228 s each on 16 vCPUs (AMD EPYC, Intel Xeon).", "HSE06 single point in our DFT code, 4 runs (164 atoms): 458 to 1,429 s each on 16 vCPUs (AMD EPYC, Intel Xeon)."]}